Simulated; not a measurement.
{"series": "Core levels of the products of the adsorption of ClF3 on hydroxylated crystalline oxides", "what_changes": "the oxide", "about": "These values are gathered from the members' own records, and the series may have further members that aren't given here. A pair of members is compared in the methods that have both. The methods disagree on it if two put it in opposite orders, each by more than any stated margin, and it's otherwise too close to tell if one is within that margin. Signs are counted likewise. A percentage is null where the mean size is within the margin. Agreement between methods doesn't show that they're right.", "quantities": [{"quantity": "Cl 2p3/2 binding energy from the clean face's vacuum level, in eV", "methods_and_checks": ["Plane-wave PAW DFT in VASP 6.6.1, as the difference of total energies with and without a core hole, corrected on a surface for the hole's periodic images. Each functional takes the same structure, which r²SCAN+rVV10 in our DFT code relaxed, mostly from a learned potential's proposal. Each element's binding energies are tied to one measured line, so the functionals' agreement on their size shows little, and it's their changes between members that test them. The runs have a frozen core, and on our test molecules r²SCAN's 2p shifts of Al, Si, P and S were on average 6 to 7% larger than all-electron PySCF's, by up to 0.6 eV, and some metals' were off by as large a share or more. A small shift whose initial- and final-state parts nearly cancel can be off by a larger one. A member with unlike atoms of an element gives the sort that its note names. Unless the quantity names an element, that atom can be of another element from one member to the next, as the one that binds comes first. Outside metals each face has its own zero, its vacuum level, so a change of binding energy between faces includes that of their potentials, and spectra wouldn't show it as it stands. Members can differ in their site and coverage, and their own records have the known errors."], "members": [{"member": "α-cristobalite SiO₂(101) with 4.9 single silanols per nm²", "note": "2p3/2 of Cl in ClF2, bonded to 2 F, and to O of the surface; its own record has a doubt; its sort is unchecked against measurements. Its energy was slow to settle, probably as electrons drifted into a level that the hole pulls down, so every functional's value may include some or all of that transfer. Its values, but for PBEsol's, are from a second start, which stops sooner, with less transfer of electrons, and where a transfer is real the first may be the better.", "HSE06": 210.82, "PBEsol": 210.21}, {"member": "hydroxylated wurtzite ZnO(0001), with 5.6 bridging OH per nm²", "note": "2p3/2 of Cl in ClF2, bonded to 2 F, and to O of the surface; its own record has a doubt; its sort is unchecked against measurements. Its energy was slow to settle, probably as electrons drifted into a level that the hole pulls down, so every functional's value may include some or all of that transfer. Its values, but for PBEsol's, are from a second start, which stops sooner, with less transfer of electrons, and where a transfer is real the first may be the better.", "r²SCAN": 206.56, "HSE06": 207.25, "PBEsol": 206.31}, {"member": "hydroxylated monoclinic ZrO₂(-111), with 4.5 bridging OH per nm²", "note": "2p3/2 of Cl in ClF, bonded to F, and to 2 O of the surface; its own record has a doubt; its sort is unchecked against measurements. Its energy was slow to settle, probably as electrons drifted into a level that the hole pulls down, so every functional's value may include some or all of that transfer.", "r²SCAN": 207.89, "HSE06": 208.46, "PBEsol": 207.77}, {"member": "hydroxylated hexagonal La₂O₃(0001), with 10.0 OH per nm²", "note": "2p3/2 of Cl in ClF (which has no bond to the surface), bonded to F; its own record has a doubt; its sort is unchecked against measurements. Its energy was slow to settle, as La₂O₃'s is without a hole too. Its values, but for PBEsol's, are from a second start, which stops sooner, with less transfer of electrons, and where a transfer is real the first may be the better.", "HSE06": 205.06, "PBEsol": 204.74}, {"member": "hydroxylated monoclinic HfO₂(-111), with 2.3 terminal OH and 2.3 bridging OH per nm²", "note": "2p3/2 of Cl in ClF (which has no bond to the surface), bonded to F; its own record has a doubt; its sort is unchecked against measurements. Its energy was slow to settle, probably as electrons drifted into a level that the hole pulls down, so every functional's value may include some or all of that transfer.", "r²SCAN": 205.66, "HSE06": 206.14, "PBEsol": 205.55}]}, {"quantity": "shift from free ClF3's Cl bonded to 3 F, in eV", "methods_and_checks": ["Plane-wave PAW DFT in VASP 6.6.1, as the difference of total energies with and without a core hole, corrected on a surface for the hole's periodic images. Each functional takes the same structure, which r²SCAN+rVV10 in our DFT code relaxed, mostly from a learned potential's proposal. Each element's binding energies are tied to one measured line, so the functionals' agreement on their size shows little, and it's their changes between members that test them. The runs have a frozen core, and on our test molecules r²SCAN's 2p shifts of Al, Si, P and S were on average 6 to 7% larger than all-electron PySCF's, by up to 0.6 eV, and some metals' were off by as large a share or more. A small shift whose initial- and final-state parts nearly cancel can be off by a larger one. A member with unlike atoms of an element gives the sort that its note names. Unless the quantity names an element, that atom can be of another element from one member to the next, as the one that binds comes first. Outside metals each face has its own zero, its vacuum level, so a change of binding energy between faces includes that of their potentials, and spectra wouldn't show it as it stands. Members can differ in their site and coverage, and their own records have the known errors."], "members": [{"member": "α-cristobalite SiO₂(101) with 4.9 single silanols per nm²", "note": "2p3/2 of Cl in ClF2, bonded to 2 F, and to O of the surface; counted from free ClF3's Cl bonded to 3 F; its own record has a doubt; its sort is unchecked against measurements. Its energy was slow to settle, probably as electrons drifted into a level that the hole pulls down, so every functional's value may include some or all of that transfer. Its values, but for PBEsol's, are from a second start, which stops sooner, with less transfer of electrons, and where a transfer is real the first may be the better.", "HSE06": -2.3, "PBEsol": -2.36}, {"member": "hydroxylated wurtzite ZnO(0001), with 5.6 bridging OH per nm²", "note": "2p3/2 of Cl in ClF2, bonded to 2 F, and to O of the surface; counted from free ClF3's Cl bonded to 3 F; its own record has a doubt; its sort is unchecked against measurements. Its energy was slow to settle, probably as electrons drifted into a level that the hole pulls down, so every functional's value may include some or all of that transfer. Its values, but for PBEsol's, are from a second start, which stops sooner, with less transfer of electrons, and where a transfer is real the first may be the better.", "r²SCAN": -6.22, "HSE06": -5.87, "PBEsol": -6.27}, {"member": "hydroxylated monoclinic ZrO₂(-111), with 4.5 bridging OH per nm²", "note": "2p3/2 of Cl in ClF, bonded to F, and to 2 O of the surface; counted from free ClF3's Cl bonded to 3 F; its own record has a doubt; its sort is unchecked against measurements. Its energy was slow to settle, probably as electrons drifted into a level that the hole pulls down, so every functional's value may include some or all of that transfer.", "r²SCAN": -4.9, "HSE06": -4.66, "PBEsol": -4.81}, {"member": "hydroxylated hexagonal La₂O₃(0001), with 10.0 OH per nm²", "note": "2p3/2 of Cl in ClF (which has no bond to the surface), bonded to F; counted from free ClF3's Cl bonded to 3 F; its own record has a doubt; its sort is unchecked against measurements. Its energy was slow to settle, as La₂O₃'s is without a hole too. Its values, but for PBEsol's, are from a second start, which stops sooner, with less transfer of electrons, and where a transfer is real the first may be the better.", "HSE06": -8.05, "PBEsol": -7.83}, {"member": "hydroxylated monoclinic HfO₂(-111), with 2.3 terminal OH and 2.3 bridging OH per nm²", "note": "2p3/2 of Cl in ClF (which has no bond to the surface), bonded to F; counted from free ClF3's Cl bonded to 3 F; its own record has a doubt; its sort is unchecked against measurements. Its energy was slow to settle, probably as electrons drifted into a level that the hole pulls down, so every functional's value may include some or all of that transfer.", "r²SCAN": -7.12, "HSE06": -6.98, "PBEsol": -7.03}]}, {"quantity": "F 1s binding energy from the clean face's vacuum level, in eV", "methods_and_checks": ["Plane-wave PAW DFT in VASP 6.6.1, as the difference of total energies with and without a core hole, corrected on a surface for the hole's periodic images. Each functional takes the same structure, which r²SCAN+rVV10 in our DFT code relaxed, mostly from a learned potential's proposal. Each element's binding energies are tied to one measured line, so the functionals' agreement on their size shows little, and it's their changes between members that test them. The runs have a frozen core, and on our test molecules r²SCAN's 2p shifts of Al, Si, P and S were on average 6 to 7% larger than all-electron PySCF's, by up to 0.6 eV, and some metals' were off by as large a share or more. A small shift whose initial- and final-state parts nearly cancel can be off by a larger one. A member with unlike atoms of an element gives the sort that its note names. Unless the quantity names an element, that atom can be of another element from one member to the next, as the one that binds comes first. Outside metals each face has its own zero, its vacuum level, so a change of binding energy between faces includes that of their potentials, and spectra wouldn't show it as it stands. Members can differ in their site and coverage, and their own records have the known errors."], "members": [{"member": "α-cristobalite SiO₂(101) with 4.9 single silanols per nm²", "note": "1s of F, bonded to Si of the surface; its sort is unchecked against measurements", "r²SCAN": 692.53, "HSE06": 692.5, "PBEsol": 692.43}, {"member": "hydroxylated wurtzite ZnO(0001), with 5.6 bridging OH per nm²", "note": "1s of F, bonded to Zn of the surface; its own record has a doubt; its sort is unchecked against measurements", "r²SCAN": 686.74, "HSE06": 686.59, "PBEsol": 686.77}, {"member": "hydroxylated monoclinic ZrO₂(-111), with 4.5 bridging OH per nm²", "note": "1s of F, bonded to Zr of the surface; its sort is unchecked against measurements", "r²SCAN": 688.59, "HSE06": 688.53, "PBEsol": 688.62}, {"member": "hydroxylated hexagonal La₂O₃(0001), with 10.0 OH per nm²", "note": "1s of F, bonded to 3 La of the surface; its own record has a doubt; its sort is unchecked against measurements. Its energy was slow to settle, as La₂O₃'s is without a hole too.", "r²SCAN": 687.49, "HSE06": 687.4, "PBEsol": 687.49}, {"member": "hydroxylated monoclinic HfO₂(-111), with 2.3 terminal OH and 2.3 bridging OH per nm²", "note": "1s of F, bonded to 2 Hf of the surface; its sort is unchecked against measurements", "r²SCAN": 689.88, "HSE06": 689.82, "PBEsol": 689.84}], "agreement": {"margin": 0.1, "all methods": {"on_each_member's_sign": {"agree": 5, "disagree": 0}, "on_each_pair's_order": {"agree": 10, "disagree": 0}}, "HSE06 against r²SCAN": {"on_each_member's_sign": {"agree": 5, "disagree": 0}, "on_each_pair's_order": {"agree": 10, "disagree": 0}, "mean_difference": -0.078, "mean_absolute_difference_as_percent_of_the_mean_size": 0.0, "mean_absolute_difference_in_changes_between_members_as_percent_of_their_mean_size": 1.9}, "PBEsol against r²SCAN": {"on_each_member's_sign": {"agree": 5, "disagree": 0}, "on_each_pair's_order": {"agree": 10, "disagree": 0}, "mean_difference": -0.016, "mean_absolute_difference_as_percent_of_the_mean_size": 0.0, "mean_absolute_difference_in_changes_between_members_as_percent_of_their_mean_size": 2.4}}}, {"quantity": "shift from free ClF3's F bonded to Cl, in eV", "methods_and_checks": ["Plane-wave PAW DFT in VASP 6.6.1, as the difference of total energies with and without a core hole, corrected on a surface for the hole's periodic images. Each functional takes the same structure, which r²SCAN+rVV10 in our DFT code relaxed, mostly from a learned potential's proposal. Each element's binding energies are tied to one measured line, so the functionals' agreement on their size shows little, and it's their changes between members that test them. The runs have a frozen core, and on our test molecules r²SCAN's 2p shifts of Al, Si, P and S were on average 6 to 7% larger than all-electron PySCF's, by up to 0.6 eV, and some metals' were off by as large a share or more. A small shift whose initial- and final-state parts nearly cancel can be off by a larger one. A member with unlike atoms of an element gives the sort that its note names. Unless the quantity names an element, that atom can be of another element from one member to the next, as the one that binds comes first. Outside metals each face has its own zero, its vacuum level, so a change of binding energy between faces includes that of their potentials, and spectra wouldn't show it as it stands. Members can differ in their site and coverage, and their own records have the known errors."], "members": [{"member": "α-cristobalite SiO₂(101) with 4.9 single silanols per nm²", "note": "1s of F, bonded to Si of the surface; counted from free ClF3's F bonded to Cl (the mean of 3 such atoms, at 693.16 eV in r²SCAN, which lie from 692.35 to 694.77); its sort is unchecked against measurements", "r²SCAN": -0.63, "HSE06": -0.61, "PBEsol": -0.75}, {"member": "hydroxylated wurtzite ZnO(0001), with 5.6 bridging OH per nm²", "note": "1s of F, bonded to Zn of the surface; counted from free ClF3's F bonded to Cl (the mean of 3 such atoms, at 693.16 eV in r²SCAN, which lie from 692.35 to 694.77); its own record has a doubt; its sort is unchecked against measurements", "r²SCAN": -6.42, "HSE06": -6.52, "PBEsol": -6.41}, {"member": "hydroxylated monoclinic ZrO₂(-111), with 4.5 bridging OH per nm²", "note": "1s of F, bonded to Zr of the surface; counted from free ClF3's F bonded to Cl (the mean of 3 such atoms, at 693.16 eV in r²SCAN, which lie from 692.35 to 694.77); its sort is unchecked against measurements", "r²SCAN": -4.57, "HSE06": -4.58, "PBEsol": -4.55}, {"member": "hydroxylated hexagonal La₂O₃(0001), with 10.0 OH per nm²", "note": "1s of F, bonded to 3 La of the surface; counted from free ClF3's F bonded to Cl (the mean of 3 such atoms, at 693.16 eV in r²SCAN, which lie from 692.35 to 694.77); its own record has a doubt; its sort is unchecked against measurements. Its energy was slow to settle, as La₂O₃'s is without a hole too.", "r²SCAN": -5.67, "HSE06": -5.71, "PBEsol": -5.68}, {"member": "hydroxylated monoclinic HfO₂(-111), with 2.3 terminal OH and 2.3 bridging OH per nm²", "note": "1s of F, bonded to 2 Hf of the surface; counted from free ClF3's F bonded to Cl (the mean of 3 such atoms, at 693.16 eV in r²SCAN, which lie from 692.35 to 694.77); its sort is unchecked against measurements", "r²SCAN": -3.29, "HSE06": -3.29, "PBEsol": -3.33}], "agreement": {"margin": 0.1, "all methods": {"on_each_member's_sign": {"agree": 5, "disagree": 0}, "on_each_pair's_order": {"agree": 10, "disagree": 0}}, "HSE06 against r²SCAN": {"on_each_member's_sign": {"agree": 5, "disagree": 0}, "on_each_pair's_order": {"agree": 10, "disagree": 0}, "mean_difference": -0.026, "mean_absolute_difference_as_percent_of_the_mean_size": 0.8, "mean_absolute_difference_in_changes_between_members_as_percent_of_their_mean_size": 2.0}, "PBEsol against r²SCAN": {"on_each_member's_sign": {"agree": 5, "disagree": 0}, "on_each_pair's_order": {"agree": 10, "disagree": 0}, "mean_difference": -0.028, "mean_absolute_difference_as_percent_of_the_mean_size": 1.0, "mean_absolute_difference_in_changes_between_members_as_percent_of_their_mean_size": 2.4}}}, {"quantity": "shift from the substrate's own line, of a surface atom that the species has changed, in eV", "methods_and_checks": ["Plane-wave PAW DFT in VASP 6.6.1, as the difference of total energies with and without a core hole, corrected on a surface for the hole's periodic images. Each functional takes the same structure, which r²SCAN+rVV10 in our DFT code relaxed, mostly from a learned potential's proposal. Each element's binding energies are tied to one measured line, so the functionals' agreement on their size shows little, and it's their changes between members that test them. The runs have a frozen core, and on our test molecules r²SCAN's 2p shifts of Al, Si, P and S were on average 6 to 7% larger than all-electron PySCF's, by up to 0.6 eV, and some metals' were off by as large a share or more. A small shift whose initial- and final-state parts nearly cancel can be off by a larger one. A member with unlike atoms of an element gives the sort that its note names. Unless the quantity names an element, that atom can be of another element from one member to the next, as the one that binds comes first. Outside metals each face has its own zero, its vacuum level, so a change of binding energy between faces includes that of their potentials, and spectra wouldn't show it as it stands. Members can differ in their site and coverage, and their own records have the known errors."], "members": [{"member": "α-cristobalite SiO₂(101) with 4.9 single silanols per nm²", "note": "2p3/2 of surface Si bonded to 3 O, and to F of the species; its sort is unchecked against measurements", "r²SCAN": 0.46, "HSE06": 0.48, "PBEsol": 0.43}, {"member": "hydroxylated wurtzite ZnO(0001), with 5.6 bridging OH per nm²", "note": "2p3/2 of surface Zn bonded to 3 O, and to F of the species; its own record has a doubt; its sort is unchecked against measurements. Its polar slab has a field that, by a PBEsol test of one ending, lowers the top's lines against the substrate's own by roughly 0.2 eV, which can be most of a shift.", "r²SCAN": 0.38, "HSE06": 0.46, "PBEsol": 0.3}, {"member": "hydroxylated monoclinic ZrO₂(-111), with 4.5 bridging OH per nm²", "note": "3d5/2 of surface Zr bonded to 6 O, and to F of the species; its sort is unchecked against measurements", "r²SCAN": 0.12, "HSE06": 0.12, "PBEsol": 0.13}, {"member": "hydroxylated hexagonal La₂O₃(0001), with 10.0 OH per nm²", "note": "1s of surface O bonded to 4 La; its own record has a doubt; its sort is unchecked against measurements. Its energy was slow to settle, as La₂O₃'s is without a hole too.", "r²SCAN": -0.28, "HSE06": -0.31, "PBEsol": -0.3}, {"member": "hydroxylated monoclinic HfO₂(-111), with 2.3 terminal OH and 2.3 bridging OH per nm²", "note": "4f7/2 of surface Hf bonded to 6 O, and to F of the species; its sort is unchecked against measurements", "r²SCAN": 0.18, "HSE06": 0.18, "PBEsol": 0.17}], "agreement": {"margin": 0.1, "all methods": {"on_each_member's_sign": {"agree": 5, "disagree": 0}, "on_each_pair's_order": {"agree": 8, "disagree": 0, "too_close_to_tell": 2}}, "HSE06 against r²SCAN": {"on_each_member's_sign": {"agree": 5, "disagree": 0}, "on_each_pair's_order": {"agree": 8, "disagree": 0, "too_close_to_tell": 2}, "mean_difference": 0.014, "mean_absolute_difference_as_percent_of_the_mean_size": 9.2, "mean_absolute_difference_in_changes_between_members_as_percent_of_their_mean_size": 13.8}, "PBEsol against r²SCAN": {"on_each_member's_sign": {"agree": 5, "disagree": 0}, "on_each_pair's_order": {"agree": 8, "disagree": 0, "too_close_to_tell": 2}, "mean_difference": -0.026, "mean_absolute_difference_as_percent_of_the_mean_size": 10.6, "mean_absolute_difference_in_changes_between_members_as_percent_of_their_mean_size": 11.5}}}]}